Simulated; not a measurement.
{"formula": "Y2ReC2", "space_group": "Pnma", "property": "Bader charges", "method": {"name": "r²SCAN, with Bader's analysis of the density", "program": "our DFT code", "known_error": "In our tests on over 100 crystals, our DFT code's and VASP's mean charges of an element differed by 0.01 e in the median, and by about 0.3 e at most, in perchlorates, where our DFT code's match a calculation with all the electrons."}, "notes": ["Sites are numbered by element in the order of the structure's list, and are given only where an element's atoms differ by 0.05 e or more.", "A Bader charge is not an oxidation state: in a salt it's usually smaller, and in an alloy it also counts how the atoms share the space.", "Our own script averages the atoms' charges, and gives any maximum of the density on a bond between two like atoms of a non-metal or metalloid to those atoms.", "Electrons between the atoms, as in an electride, count as an atom's unless the density has a maximum there.", "The values leave out spin–orbit coupling."], "structure": {"cell": {"a": 6.571, "b": 5.117, "c": 9.889}, "sites": [["Y", "4c", 0.0334, 0.25, 0.2158], ["Y", "4c", 0.1802, 0.25, 0.5562], ["Re", "4c", 0.2224, 0.25, 0.8642], ["C", "4c", 0.3198, 0.25, 0.046], ["C", "4c", 0.4549, 0.25, 0.7407]], "relaxed_in": "r²SCAN", "starting_structure": "a calculated one from the Materials Project"}, "values": {"mean_charges_e": {"Y": 1.73, "Re": 0.0, "C": -1.73}, "charges_of_unlike_sites_e": {"Y1": 1.68, "Y2": 1.78, "C1": -1.82, "C2": -1.64}, "mean_basin_volumes_Å3": {"Y": 14.9, "Re": 23.2, "C": 15.1}}, "ground_state": {"method": "r²SCAN", "program": "our DFT code", "energy_above_hull_meV_per_atom": 0, "magnetic_order": "none"}, "run_times": {"this_property": ["Our DFT code, r²SCAN single point with Bader charges (20 atoms, 280 k-points): 18 s on 16 vCPUs (AMD EPYC)."]}}